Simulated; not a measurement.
{"material": "Bi(0001) on GeO₂(100) (rutile structure)", "family": "metal films on oxides and halides", "design": {"metal": "Bi(0001)", "substrate": "r-GeO2(100)"}, "interface": "Bi(0001) on GeO₂(100) (rutile structure)", "metal_structure": "α-arsenic", "model": "A clean film on a clean face, at 0 K. It is strained to a common cell with at least six of its atoms to a layer, and never to a smaller one or a multiple of that, even where the two lattices match, so it usually meets the face at many different sites. The work of adhesion is the work to part them, or twice the metal's surface energy if that is less. The contact angle follows from it by the Young–Dupré equation.", "method": "r²SCAN+rVV10 with PAW at 450 eV, in the DFT code. The learned potential PET-MAD searched for the face's reconstruction and the film's placing, and DFT relaxed the lowest that it found, with the ceramic's lower half held and the film's outer layers rigid. There is no dipole correction. Each material's crystal and surface energy, and an insulator's band edges, were calculated once beforehand, and aren't among this design's timed runs.", "check_against_measurements": {"summary": "The work of adhesion was compared with published wetting, mostly read at second hand (Harding 1970, Ogino 1973, Li 1992, Gladkikh 2015, and others). Nearly all is of liquid drops, whose works were divided by 0.78, the median ratio of the liquids' measured tensions to the calculated surface energies. On 46 pairs, changes were 0.73 J/m² off, against 0.84 for predicting none, but changes of substrate alone were no better than predicting none, and Fe, Co and Ni on silica came out about 1 J/m² too low. So the least change is supported only for a change of metal. A single contact angle, fitted to all pairs, does better, at 0.60. Pairs that reacted in the laboratory were left out, though some are allowed here, such as Ti on MgO. The angle was not scored, and the height and the barrier are unchecked. Three pairs that were found later, on Y₂O₃ and BaTiO₃, were missed by 0.4 to 0.6 J/m², and leave those figures nearly as they are. Only 16 of the listed crystals were compared, so the rest are unchecked, as are films of Sb, Bi and compounds.", "properties": {"work of adhesion": {"bar": "missed, with an error in a change of 0.73 J/m² where at most 0.45 was allowed, and 73% of signs right where 80% were needed", "least_change_taken_as_resolved": "0.8 J/m²"}}, "failed": {"a work of adhesion's change between two substrates": "an error in a change of 0.68 J/m², against a bar of 0.45 and 0.60 for predicting no change"}}, "warnings": ["A barrier below about 1 eV may be no barrier at all, since r²SCAN's Fermi level stops near its own conduction edge, which lies up to 0.8 eV below HSE06's.", "There is no spin–orbit coupling, which weakens the bonds of metallic bismuth, and lowers the conduction edge of a compound of lead or bismuth."], "caution": "Some of these results are doubtful; see the notes after them.", "work_of_adhesion_J_per_m2": 0.38, "work_to_part_J_per_m2": 0.38, "work_to_part_before_sides_relax_J_per_m2": 0.39, "work_to_part_by_PET_MAD_J_per_m2": 0.25, "given_back_as_sides_relax_J_per_m2": {"film": 0.0, "ceramic": 0.01}, "contact_angle_degrees": 78, "metal_surface_energy_J_per_m2": 0.31, "ceramic_surface_energy_mean_of_both_faces_J_per_m2": 1.46, "first_layer_above_highest_ceramic_atom_angstrom": 2.8, "first_layer_to_nearest_ceramic_atom": {"Bi–O": {"least_angstrom": 2.98, "mean_angstrom": 3.22, "film_atoms": 6, "film_atoms_near_the_least": 4, "near_means_within_angstrom": 0.35}, "Bi–Ge": {"least_angstrom": 3.85, "mean_angstrom": 4.15, "film_atoms": 6, "film_atoms_near_the_least": 3, "near_means_within_angstrom": 0.35}}, "in_the_top_angstrom_of_a_cell_of_the_bare_face": "1 O and 1 Ge", "area_angstrom2": 100.9, "film_principal_strains": [-0.023, -0.0272], "angle_as_laid_between_film_shortest_in_plane_bond_and_face_shortest_repeat_degrees": 29.9, "k_mesh": [6, 1, 1], "electron_barrier_with_HSE06_edges_eV": -0.27, "ceramic_HSE06_gap_on_its_mesh_eV": 3.82, "barrier_range_over_the_middle_atoms_eV": 0.08, "barrier_definition": "The bulk's HSE06 conduction edge, lined up on the electrostatic potential at the slab's middle atoms, less the slab's r²SCAN+rVV10 Fermi level. The range is the span of those atoms' line-ups. That span is between single sites of a thin, relaxed slab, and isn't the mean's error. In 173 test designs the innermost atoms alone moved the mean by at most about 0.25 eV.", "bulk_HSE06_and_r2SCAN_edges_seconds_on_16_CPUs": 10, "crystals": ["Bi is indexed in R-3m, with a = 4.521 Å, c = 12.034 Å, as DFT relaxed it. It started from the Crystallography Open Database's entry 9009658, which PET-MAD relaxed first."], "structure_relaxed_by_PET_MAD": {"cell_angstrom": [[-4.398, 0.0, 0.0], [0.0, -22.949, 0.0], [0.0, 0.0, 32.654]], "elements": ["O", "O", "O", "O", "O", "O", "O", "O", "Ge", "Ge", "Ge", "Ge", "Ge", "Ge", "Ge", "Ge", "O", "O", "O", "O", "O", "O", "O", "O", "O", "O", "O", "O", "O", "O", "O", "O", "Ge", "Ge", "Ge", "Ge", "Ge", "Ge", "Ge", "Ge", "O", "O", "O", "O", "O", "O", "O", "O", "O", "O", "O", "O", "O", "O", "O", "O", "Ge", "Ge", "Ge", "Ge", "Ge", "Ge", "Ge", "Ge", "O", "O", "O", "O", "O", "O", "O", "O", "O", "O", "O", "O", "O", "O", "O", "O", "Ge", "Ge", "Ge", "Ge", "Ge", "Ge", "Ge", "Ge", "O", "O", "O", "O", "O", "O", "O", "O", "Bi", "Bi", "Bi", "Bi", "Bi", "Bi", "Bi", "Bi", "Bi", "Bi", "Bi", "Bi", "Bi", "Bi", "Bi", "Bi", "Bi", "Bi", "Bi", "Bi", "Bi", "Bi", "Bi", "Bi", "Bi", "Bi", "Bi", "Bi", "Bi", "Bi", "Bi", "Bi", "Bi", "Bi", "Bi", "Bi"], "positions_angstrom": [[-2.808, -20.09, 5.5], [-2.808, -17.221, 5.5], [-2.808, -14.353, 5.5], [-2.808, -11.484, 5.5], [-2.808, -8.616, 5.5], [-2.808, -5.747, 5.5], [-2.808, -2.878, 5.5], [-2.808, -0.01, 5.5], [-2.289, -18.655, 6.474], [-2.289, -15.786, 6.474], [-2.289, -12.918, 6.474], [-2.289, -10.049, 6.474], [-2.289, -7.181, 6.474], [-2.289, -4.312, 6.474], [-2.289, -1.443, 6.474], [-2.289, -21.524, 6.474], [-1.214, -20.081, 7.255], [-1.214, -17.212, 7.255], [-1.214, -14.344, 7.255], [-1.214, -11.475, 7.255], [-1.214, -8.606, 7.255], [-1.214, -5.738, 7.255], [-1.214, -2.869, 7.255], [-1.214, -0.0, 7.255], [-3.49, -18.648, 7.864], [-3.49, -15.779, 7.864], [-3.49, -12.91, 7.864], [-3.49, -10.042, 7.864], [-3.49, -7.173, 7.864], [-3.49, -4.304, 7.864], [-3.49, -1.436, 7.864], [-3.49, -21.516, 7.864], [-0.013, -20.081, 8.679], [-0.013, -17.213, 8.679], [-0.013, -14.344, 8.679], [-0.013, -11.476, 8.679], [-0.013, -8.607, 8.679], [-0.013, -5.738, 8.679], [-0.013, -2.87, 8.679], [-0.013, -0.001, 8.679], [-0.854, -18.646, 9.542], [-0.854, -15.777, 9.542], [-0.854, -12.909, 9.542], [-0.854, -10.04, 9.542], [-0.854, -7.172, 9.542], [-0.854, -4.303, 9.542], [-0.854, -1.434, 9.542], [-0.854, -21.515, 9.542], [-3.063, -20.082, 10.073], [-3.064, -17.212, 10.072], [-3.064, -14.343, 10.073], [-3.062, -11.475, 10.073], [-3.064, -8.607, 10.073], [-3.064, -5.738, 10.072], [-3.062, -2.868, 10.073], [-3.063, -0.001, 10.074], [-2.195, -18.647, 10.887], [-2.195, -15.777, 10.888], [-2.195, -12.908, 10.89], [-2.195, -10.042, 10.889], [-2.195, -7.172, 10.887], [-2.195, -4.303, 10.888], [-2.195, -1.435, 10.891], [-2.195, -21.516, 10.89], [-1.276, -20.079, 11.729], [-1.276, -17.212, 11.725], [-1.276, -14.341, 11.729], [-1.276, -11.474, 11.734], [-1.276, -8.607, 11.726], [-1.276, -5.735, 11.725], [-1.276, -2.868, 11.733], [-1.277, -22.949, 11.732], [-3.386, -18.645, 12.344], [-3.386, -15.776, 12.345], [-3.39, -12.906, 12.346], [-3.388, -10.04, 12.346], [-3.385, -7.17, 12.345], [-3.387, -4.301, 12.344], [-3.39, -1.434, 12.347], [-3.389, -21.512, 12.348], [-0.068, -20.08, 13.095], [-0.064, -17.214, 13.086], [-0.064, -14.341, 13.089], [-0.068, -11.475, 13.102], [-0.064, -8.61, 13.085], [-0.063, -5.735, 13.085], [-0.067, -2.87, 13.099], [-0.064, -22.95, 13.094], [-0.575, -18.642, 14.107], [-0.587, -15.78, 14.094], [-0.572, -12.913, 14.118], [-0.573, -10.036, 14.115], [-0.59, -7.173, 14.088], [-0.572, -4.31, 14.112], [-0.574, -1.434, 14.116], [-0.582, -21.513, 14.108], [-4.624, -38.014, 17.13], [-2.386, -34.197, 17.118], [-4.633, -30.392, 17.14], [-2.41, -26.522, 17.101], [-4.637, -22.749, 17.143], [-2.391, -41.866, 17.091], [-2.418, -39.324, 18.768], [-4.59, -35.466, 18.779], [-2.424, -31.667, 18.802], [-4.614, -27.812, 18.746], [-2.433, -24.015, 18.81], [-4.598, -43.127, 18.76], [-4.609, -40.599, 21.53], [-2.41, -36.774, 21.53], [-4.609, -32.95, 21.53], [-2.41, -29.125, 21.53], [-4.609, -25.3, 21.53], [-2.41, -21.475, 21.53], [-4.609, -38.049, 23.143], [-2.41, -34.224, 23.143], [-4.609, -30.4, 23.143], [-2.41, -26.575, 23.143], [-4.609, -22.75, 23.143], [-2.41, -41.874, 23.143], [-2.41, -39.324, 25.541], [-4.609, -35.499, 25.541], [-2.41, -31.674, 25.541], [-4.609, -27.85, 25.541], [-2.41, -24.025, 25.541], [-4.609, -43.149, 25.541], [-4.609, -40.599, 27.154], [-2.41, -36.774, 27.154], [-4.609, -32.95, 27.154], [-2.41, -29.125, 27.154], [-4.609, -25.3, 27.154], [-2.41, -21.475, 27.154]]}, "structure_relaxed_by_DFT": {"cell_angstrom": [[-4.398, 0.0, 0.0], [0.0, -22.949, 0.0], [0.0, 0.0, 32.654]], "elements": ["O", "O", "O", "O", "O", "O", "O", "O", "Ge", "Ge", "Ge", "Ge", "Ge", "Ge", "Ge", "Ge", "O", "O", "O", "O", "O", "O", "O", "O", "O", "O", "O", "O", "O", "O", "O", "O", "Ge", "Ge", "Ge", "Ge", "Ge", "Ge", "Ge", "Ge", "O", "O", "O", "O", "O", "O", "O", "O", "O", "O", "O", "O", "O", "O", "O", "O", "Ge", "Ge", "Ge", "Ge", "Ge", "Ge", "Ge", "Ge", "O", "O", "O", "O", "O", "O", "O", "O", "O", "O", "O", "O", "O", "O", "O", "O", "Ge", "Ge", "Ge", "Ge", "Ge", "Ge", "Ge", "Ge", "O", "O", "O", "O", "O", "O", "O", "O", "Bi", "Bi", "Bi", "Bi", "Bi", "Bi", "Bi", "Bi", "Bi", "Bi", "Bi", "Bi", "Bi", "Bi", "Bi", "Bi", "Bi", "Bi", "Bi", "Bi", "Bi", "Bi", "Bi", "Bi", "Bi", "Bi", "Bi", "Bi", "Bi", "Bi", "Bi", "Bi", "Bi", "Bi", "Bi", "Bi"], "positions_angstrom": [[-2.808, -20.09, 5.5], [-2.808, -17.221, 5.5], [-2.808, -14.353, 5.5], [-2.808, -11.484, 5.5], [-2.808, -8.616, 5.5], [-2.808, -5.747, 5.5], [-2.808, -2.878, 5.5], [-2.808, -0.01, 5.5], [-2.289, -18.655, 6.474], [-2.289, -15.786, 6.474], [-2.289, -12.918, 6.474], [-2.289, -10.049, 6.474], [-2.289, -7.181, 6.474], [-2.289, -4.312, 6.474], [-2.289, -1.443, 6.474], [-2.289, -21.524, 6.474], [-1.214, -20.081, 7.255], [-1.214, -17.212, 7.255], [-1.214, -14.344, 7.255], [-1.214, -11.475, 7.255], [-1.214, -8.606, 7.255], [-1.214, -5.738, 7.255], [-1.214, -2.869, 7.255], [-1.214, -0.0, 7.255], [-3.49, -18.648, 7.864], [-3.49, -15.779, 7.864], [-3.49, -12.91, 7.864], [-3.49, -10.042, 7.864], [-3.49, -7.173, 7.864], [-3.49, -4.304, 7.864], [-3.49, -1.436, 7.864], [-3.49, -21.516, 7.864], [-0.013, -20.081, 8.679], [-0.013, -17.213, 8.679], [-0.013, -14.344, 8.679], [-0.013, -11.476, 8.679], [-0.013, -8.607, 8.679], [-0.013, -5.738, 8.679], [-0.013, -2.87, 8.679], [-0.013, -0.001, 8.679], [-0.854, -18.646, 9.542], [-0.854, -15.777, 9.542], [-0.854, -12.909, 9.542], [-0.854, -10.04, 9.542], [-0.854, -7.172, 9.542], [-0.854, -4.303, 9.542], [-0.854, -1.434, 9.542], [-0.854, -21.515, 9.542], [-3.065, -20.082, 10.054], [-3.066, -17.212, 10.053], [-3.066, -14.342, 10.055], [-3.064, -11.475, 10.055], [-3.066, -8.607, 10.054], [-3.067, -5.738, 10.053], [-3.064, -2.868, 10.054], [-3.065, -0.0, 10.056], [-2.207, -18.647, 10.892], [-2.207, -15.777, 10.894], [-2.206, -12.907, 10.898], [-2.206, -10.042, 10.896], [-2.207, -7.172, 10.893], [-2.206, -4.301, 10.893], [-2.206, -1.434, 10.898], [-2.206, -21.515, 10.897], [-1.286, -20.078, 11.717], [-1.287, -17.214, 11.713], [-1.286, -14.341, 11.715], [-1.286, -11.473, 11.726], [-1.286, -8.608, 11.714], [-1.287, -5.734, 11.71], [-1.286, -2.868, 11.721], [-1.285, -22.949, 11.718], [-3.408, -18.646, 12.329], [-3.404, -15.776, 12.335], [-3.407, -12.908, 12.336], [-3.408, -10.041, 12.334], [-3.404, -7.172, 12.335], [-3.407, -4.302, 12.331], [-3.406, -1.433, 12.336], [-3.405, -21.515, 12.338], [-0.078, -20.077, 13.096], [-0.079, -17.213, 13.088], [-0.08, -14.338, 13.091], [-0.078, -11.472, 13.111], [-0.08, -8.607, 13.089], [-0.081, -5.731, 13.085], [-0.077, -2.867, 13.103], [-0.079, -22.948, 13.096], [-0.606, -18.641, 14.09], [-0.633, -15.78, 14.065], [-0.614, -12.912, 14.092], [-0.605, -10.032, 14.098], [-0.641, -7.166, 14.056], [-0.61, -4.306, 14.088], [-0.613, -1.433, 14.092], [-0.626, -21.509, 14.078], [-4.584, -37.977, 16.953], [-2.392, -34.181, 16.869], [-4.573, -30.386, 16.99], [-2.397, -26.534, 16.84], [-4.59, -22.726, 16.938], [-2.414, -41.84, 16.825], [-2.386, -39.328, 18.566], [-4.592, -35.417, 18.579], [-2.373, -31.695, 18.633], [-4.596, -27.776, 18.546], [-2.392, -24.033, 18.586], [-4.614, -43.086, 18.527], [-4.6, -40.603, 21.217], [-2.401, -36.779, 21.217], [-4.6, -32.954, 21.217], [-2.401, -29.129, 21.217], [-4.6, -25.304, 21.217], [-2.401, -21.479, 21.217], [-4.6, -38.054, 22.829], [-2.401, -34.229, 22.829], [-4.6, -30.404, 22.829], [-2.401, -26.579, 22.829], [-4.6, -22.754, 22.829], [-2.401, -41.878, 22.829], [-2.401, -39.328, 25.228], [-4.6, -35.504, 25.228], [-2.401, -31.679, 25.228], [-4.6, -27.854, 25.228], [-2.401, -24.029, 25.228], [-4.6, -43.153, 25.228], [-4.6, -40.603, 26.841], [-2.401, -36.779, 26.841], [-4.6, -32.954, 26.841], [-2.401, -29.129, 26.841], [-4.6, -25.304, 26.841], [-2.401, -21.479, 26.841]]}, "notes_on_the_results": {"known_limit": "The size of a negative barrier is unsure. Such a value says only that this method finds no barrier, with r²SCAN+rVV10's Fermi level above even HSE06's bulk conduction edge. Electrons can then enter the ceramic and bend its bands over 1 to 3 nm, so the value depends on the depth at which it's read, which here is the middle of a thin slab. On TiO₂ and titanates, and less so on NaTaO₃ and WO₃, a negative value may come more from the line-up than from bending, as it depends on which atoms place the edge. Which atoms place the edge correctly wasn't established."}, "run_times": ["search of a film's placings with PET-MAD (132 atoms): 102 s on 16 vCPUs (AMD EPYC).", "r²SCAN+rVV10 relaxation of a slab, 5 runs (36 to 132 atoms): 37 to 472 s each on 16 vCPUs (AMD EPYC, Intel Xeon).", "r²SCAN+rVV10 levels of a slab (132 atoms): 70 s on 16 vCPUs (AMD EPYC)."]}